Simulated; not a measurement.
{"material": "amorphous Bi₆₁La₂₅Si₁₄ oxide", "family": "optical oxide films and glasses", "design": {"base": "Bi", "second": "La", "second_percent": 25, "third": "Si", "third_percent": 14, "fourth": null, "fourth_percent": 0}, "nominal_atomic_percent": {"Bi": 23.74, "La": 9.73, "O": 61.09, "Si": 5.45}, "method": "One cell of this glass, which learned potentials quenched from the melt and DFT then relaxed. One cell's values scatter about the glass's. Springs kept the hot anions from pairing. So fast a quench leaves more disorder than a real glass has, and the composition may really crystallise or unmix. VASP then calculated the cells in r²SCAN+rVV10 at one k-point, without spin. A cell counts as relaxed if no force is over 0.15 eV/Å. A learned potential proposes how the ions follow a strain or a field, and directions in which it slides are pinned. That can leave one cell's modulus a fifth too high. The moduli are Voigt's averages, an upper bound. Neighbours are counted within 1.32 times the cation's usual distance to its three nearest anions, and their means are over the cations. The mean bond length averages each kind of bond's median. The formation energy is from the elements' crystals and molecules, whose runs had their own cutoff and k-meshes, with no correction. ε∞ and the Born charges are plain r²SCAN's. ε∞ and the Born charges are from our DFT code, by perturbation theory on a 3×3×3 mesh, and the ions' part of κ from its r²SCAN+rVV10 forces at one k-point. For the charges and the ions' part, our DFT code first relaxed each cell's atoms and volume again, in r²SCAN+rVV10. ε∞, the other values and any relaxed structure shown are of the cells as VASP had relaxed them. The spectrum is VASP's r²SCAN+U, with a U of 3 eV on La's 4f shell, in Dudarev's form. It is of independent electrons on a 2×2×2 mesh, with the empty bands raised by HSE06's shift from r²SCAN+U's levels. Tauc's line is fitted where α is 30,000 to 200,000 per cm, and no gap is given where it ends well below the cells' lowest transitions. The index is at 633 nm, from our DFT code's ε∞, with that spectrum's dispersion.", "check_against_measurements": {"summary": "Against measurements on dense films and bulk glasses of oxides and oxynitrides, this method's mean error, and its root-mean-square error in a change, were: density 1% low and 5% (45 cases); Young's modulus 18% low and 21% (29 cases); index 1% high and 3% (34 cases); dielectric constant κ 3% low and 37% (76 cases); Tauc gap 13% low and 23% (31 cases, and 1 with no value). Over amorphous materials of all sorts, they were 1% high and 2% for 50 bond lengths, and 1% high and 13% for 53 coordination numbers. No formation energy or thermal conductivity was compared. Those cases had ε∞, the Born charges and the forces from VASP, so the index and κ with our DFT code's haven't been compared with measurements. Those cases had no U on La, so the Tauc gap and the index with it haven't been compared with measurements.", "properties": {"density": {"bar": "met", "least_change_taken_as_resolved": "12%"}, "Young's modulus": {"bar": "missed, with an error in a change of 21% (23% among films), against a bar of 11% and 64% for predicting no change", "least_change_taken_as_resolved": "26%"}, "refractive index": {"bar": "missed, with an error in a change of 4.1% among films, against a bar of 3.5% and 19% for predicting no change", "least_change_taken_as_resolved": "7%"}, "dielectric constant κ": {"bar": "missed, with an error in a change of 37% (45% among films), against a bar of 15% and 90% for predicting no change", "least_change_taken_as_resolved": "57%"}, "Tauc gap": {"bar": "missed, with an error in a change of 23%, against a bar of 9% and 39% for predicting no change", "least_change_taken_as_resolved": "26%"}, "mean bond length": {"bar": "missed, with an error in a change of 2.7% among films, against a bar of 2% and 22% for predicting no change", "least_change_taken_as_resolved": "4%"}, "mean coordination number": {"bar": "missed, with an error in a change of 13% (15% among films), against a bar of 10% and 69% for predicting no change", "least_change_taken_as_resolved": "17%"}}}, "atoms_in_the_cell": {"Bi": 24, "La": 10, "O": 63, "Si": 6}, "density_g_per_cm3": 7.224, "youngs_modulus_gpa": 53.329, "mean_coordination": 5.175, "mean_bond_length_angstrom": 2.252, "formation_energy_ev_per_atom": -2.207, "static_dielectric_constant": 19.907, "refractive_index": 2.199, "tauc_gap_ev": 3.273, "bulk_modulus_gpa": 44.234, "shear_modulus_gpa": 20.526, "electronic_dielectric_constant": 4.558, "hse06_gap_between_levels_at_gamma_ev": 3.409, "failures": [], "structure_from_the_learned_potential": {"cubic_cell_side_angstrom": 12.181, "positions_angstrom": {"Bi": [[4.657, 4.536, 9.908], [5.614, 1.729, 8.006], [10.666, 8.764, 10.49], [8.291, 12.14, 5.571], [6.51, 7.057, 1.515], [3.502, 5.952, 3.228], [3.853, 4.04, 6.345], [1.68, 1.326, 10.638], [5.035, 10.089, 7.798], [9.921, 5.501, 7.942], [2.86, 7.602, 9.677], [2.392, 11.105, 1.771], [1.346, 5.128, 0.228], [7.273, 7.559, 10.356], [8.834, 11.75, 10.04], [9.741, 5.996, 1.341], [8.956, 6.979, 4.656], [9.197, 9.618, 1.661], [0.575, 7.892, 2.963], [7.045, 4.05, 3.756], [11.498, 12.056, 3.953], [10.563, 3.109, 11.145], [10.974, 1.14, 7.706], [0.659, 3.983, 8.27]], "La": [[5.376, 9.549, 3.894], [0.89, 10.198, 8.084], [8.149, 1.1, 1.702], [11.848, 4.12, 4.8], [2.07, 1.034, 5.817], [5.665, 10.663, 0.099], [8.765, 9.223, 7.571], [1.765, 6.926, 6.385], [4.074, 2.354, 1.987], [5.702, 6.862, 7.065]], "O": [[6.33, 1.767, 3.24], [7.512, 2.519, 11.516], [6.603, 8.669, 8.585], [11.815, 5.663, 6.931], [9.233, 7.874, 0.294], [1.146, 7.656, 8.537], [1.642, 11.241, 4.154], [8.18, 11.499, 8.044], [3.309, 5.364, 7.938], [9.289, 0.536, 3.639], [4.017, 1.361, 4.358], [0.261, 12.175, 11.402], [6.065, 8.326, 11.94], [0.106, 1.756, 4.346], [5.098, 2.185, 10.263], [8.501, 5.02, 11.677], [5.604, 6.339, 9.431], [1.518, 6.945, 1.389], [8.1, 6.906, 6.602], [7.192, 6.237, 3.736], [3.085, 8.987, 4.324], [10.856, 10.188, 8.872], [3.0, 10.871, 6.333], [2.524, 4.149, 1.616], [2.448, 11.659, 9.311], [3.257, 11.374, 11.85], [10.066, 1.622, 9.637], [8.833, 10.195, 5.421], [4.494, 10.021, 10.076], [3.624, 2.036, 7.481], [11.348, 3.092, 6.969], [7.63, 3.717, 1.644], [5.789, 8.969, 6.098], [3.934, 6.233, 5.38], [11.921, 11.732, 1.857], [9.869, 7.381, 8.865], [3.713, 8.381, 7.879], [0.522, 3.055, 11.287], [9.719, 5.038, 4.584], [0.634, 1.73, 8.749], [2.443, 0.936, 1.722], [7.854, 11.129, 0.938], [1.025, 9.168, 5.896], [7.257, 8.802, 2.42], [10.745, 7.463, 2.595], [5.028, 4.368, 3.218], [6.187, 11.847, 4.85], [11.09, 4.544, 9.513], [10.54, 10.552, 12.126], [6.145, 2.133, 5.83], [11.452, 4.971, 0.738], [5.833, 4.535, 11.907], [8.647, 9.441, 10.227], [1.765, 3.74, 5.997], [1.962, 9.404, 10.427], [4.514, 10.842, 2.135], [5.681, 1.131, 0.538], [0.284, 12.017, 6.72], [10.217, 1.013, 0.426], [6.727, 0.146, 10.559], [0.852, 6.244, 4.246], [4.751, 7.54, 2.481], [5.765, 3.84, 8.192]], "Si": [[3.035, 10.645, 10.434], [7.336, 4.045, 0.032], [6.193, 1.524, 11.242], [5.607, 1.199, 4.598], [2.204, 10.05, 5.156], [11.292, 11.968, 0.36]]}}, "structure_relaxed_by_dft": {"cubic_cell_side_angstrom": 12.034, "positions_angstrom": {"Bi": [[4.517, 4.49, 9.805], [5.638, 1.744, 7.953], [10.57, 8.592, 10.409], [8.172, 11.999, 5.565], [6.456, 6.877, 1.525], [3.426, 5.895, 3.149], [3.831, 3.972, 6.236], [1.782, 1.326, 10.397], [4.916, 9.999, 7.687], [9.715, 5.396, 7.831], [2.865, 7.588, 9.623], [2.34, 11.004, 1.755], [1.338, 5.166, 0.129], [7.211, 7.407, 10.241], [8.803, 11.555, 9.954], [9.652, 5.856, 1.385], [8.774, 6.99, 4.55], [9.191, 9.478, 1.667], [0.577, 7.886, 2.947], [7.002, 3.977, 3.787], [11.373, 11.819, 3.994], [10.489, 3.077, 11.036], [10.766, 1.143, 7.549], [0.636, 3.958, 8.185]], "La": [[5.384, 9.431, 3.821], [0.798, 10.054, 7.987], [8.071, 1.068, 1.688], [11.668, 4.074, 4.68], [2.012, 1.053, 5.853], [5.594, 10.509, 0.079], [8.613, 9.102, 7.49], [1.733, 6.829, 6.345], [4.052, 2.333, 1.942], [5.602, 6.769, 7.002]], "O": [[6.254, 1.694, 3.217], [7.44, 2.461, 11.312], [6.514, 8.567, 8.513], [11.598, 5.646, 6.784], [9.233, 7.746, 0.265], [1.082, 7.623, 8.459], [1.667, 11.136, 4.079], [8.068, 11.387, 7.927], [3.235, 5.279, 7.871], [9.188, 0.513, 3.63], [3.921, 1.413, 4.37], [0.338, 0.039, 11.238], [6.058, 8.202, 11.862], [0.068, 1.722, 4.34], [4.986, 2.141, 10.159], [8.5, 4.911, 11.499], [5.366, 6.372, 9.389], [1.517, 6.967, 1.33], [8.015, 6.766, 6.556], [6.941, 6.169, 3.827], [3.085, 8.873, 4.232], [10.648, 10.164, 8.81], [2.989, 10.741, 6.278], [2.614, 4.19, 1.444], [2.465, 11.457, 9.12], [3.238, 11.33, 11.664], [9.972, 1.6, 9.506], [8.745, 10.04, 5.313], [4.263, 9.623, 10.006], [3.61, 2.015, 7.479], [11.104, 3.134, 6.87], [7.576, 3.666, 1.611], [5.769, 8.903, 6.038], [3.879, 6.147, 5.336], [11.832, 11.489, 1.83], [9.703, 7.291, 8.768], [3.613, 8.275, 7.712], [0.636, 3.11, 10.969], [9.533, 4.997, 4.264], [0.683, 1.656, 8.463], [2.354, 1.0, 1.668], [7.755, 10.941, 0.955], [0.99, 9.064, 5.768], [7.356, 8.548, 2.524], [10.576, 7.419, 2.627], [4.963, 4.292, 3.204], [6.019, 11.703, 4.932], [10.937, 4.563, 9.442], [10.459, 10.417, 11.905], [6.1, 2.196, 5.759], [11.402, 4.804, 0.877], [5.807, 4.526, 11.738], [8.522, 9.294, 10.155], [1.726, 3.684, 5.911], [1.74, 9.334, 10.431], [4.502, 10.767, 2.141], [5.652, 1.098, 0.555], [0.142, 11.776, 6.488], [10.137, 0.981, 0.434], [6.59, 0.074, 10.387], [0.901, 6.165, 4.141], [4.673, 7.49, 2.367], [5.744, 3.88, 8.133]], "Si": [[2.9, 10.476, 10.344], [7.294, 3.975, 12.03], [6.117, 1.463, 11.091], [5.508, 1.203, 4.586], [2.211, 9.932, 5.078], [11.232, 11.809, 0.339]]}}, "run_times": ["r²SCAN response to a field in our DFT code, 8 runs (98 to 103 atoms): 40 to 48 s each on one H100.", "r²SCAN+rVV10 relaxation in our DFT code, 4 runs (98 to 103 atoms): 117 to 550 s each on 8 vCPUs (AMD EPYC, Intel Xeon).", "r²SCAN+rVV10 force constants in our DFT code, along moves proposed by the learned potential PET-MAD-S 1.6, 4 runs (98 to 103 atoms): 186 to 487 s each on 8 vCPUs (AMD EPYC, Intel Xeon)."]}